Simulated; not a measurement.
{"formula": "Sc5SiS5", "space_group": "C2/m", "property": "electric field gradients and quadrupole couplings", "method": {"name": "r²SCAN", "program": "dft", "known_error": "In our tests on 74 crystals, 83 quadrupole couplings of various elements lay typically 10% from the measured ones, and within 25% four times in five, though small ones can be far off."}, "notes": ["The gradients are for atoms at rest. Vzz is the tensor's principal value of largest size. A coupling is the size of eQVzz/h, for the isotope's tabulated quadrupole moment Q (Stone, IAEA, INDC(NDS)-0833, 2021). A site's number counts its element's sites in the structure's order."], "caution": "Some of these results are doubtful; see the notes after them.", "values": {"sites": {"Sc1": {"Vzz_1e21_V_per_m2": -3.93, "asymmetry": 0.11, "Vzz_axis": "along b (towards a neighbouring Si)", "isotope": "45Sc", "quadrupole_coupling_size_MHz": 20.9, "highest_NQR_line_MHz": 4.47}, "Sc2": {"Vzz_1e21_V_per_m2": -2.03, "asymmetry": 0.21, "Vzz_axis": "along its bonds to S and Si", "isotope": "45Sc", "quadrupole_coupling_size_MHz": 10.8, "highest_NQR_line_MHz": 2.31}, "Sc3": {"Vzz_1e21_V_per_m2": -2.34, "asymmetry": 0.89, "Vzz_axis": "along its bonds to S and Si", "isotope": "45Sc", "quadrupole_coupling_size_MHz": 12.5, "highest_NQR_line_MHz": 2.44}, "Si": {"Vzz_1e21_V_per_m2": -0.44, "asymmetry": 0.99}, "S1": {"Vzz_1e21_V_per_m2": -3.91, "asymmetry": 0.32, "isotope": "33S", "quadrupole_coupling_size_MHz": 6.55, "highest_NQR_line_MHz": 3.33}, "S2": {"Vzz_1e21_V_per_m2": -1.9, "asymmetry": 0.08, "isotope": "33S", "quadrupole_coupling_size_MHz": 3.19, "highest_NQR_line_MHz": 1.6}, "S3": {"Vzz_1e21_V_per_m2": -2.01, "asymmetry": 0.14, "isotope": "33S", "quadrupole_coupling_size_MHz": 3.37, "highest_NQR_line_MHz": 1.69}}}, "structure": {"cell": {"a": 11.765, "b": 5.243, "c": 7.428, "beta": 108.39}, "sites": [["Sc", "2a", 0, 0, 0], ["Sc", "4i", 0.3349, 0, 0.6634], ["Sc", "4i", 0.3391, 0, 0.1754], ["Si", "2b", 0, 0.5, 0], ["S", "2d", 0, 0.5, 0.5], ["S", "4i", 0.1705, 0, 0.3333], ["S", "4i", 0.172, 0, 0.8406]], "relaxed_in": "r²SCAN", "starting_structure": "a guess, made by putting other elements into a known structure and scaling its cell"}, "ground_state": {"method": "r²SCAN", "program": "dft", "energy_above_hull_meV_per_atom": 31, "magnetic_order": "none"}, "notes_on_the_results": {"notes": ["At Si, S1, S2 and S3, a coarser mesh of k-points may change the gradient by up to a quarter, or by 0.04 × 10²¹ V/m² where it is small.", "Where the asymmetry is near 1, Vzz's sign and axis say little."]}, "run_times": {"this_property": ["r²SCAN single point with electric field gradients, 2 runs (11 atoms): 8 s (450 k-points) and 14 s (972 k-points) on 16 vCPUs (AMD EPYC)."]}}